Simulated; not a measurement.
{"formula": "SnO", "space_group": "P4/nmm", "property": "core-level shift in X-ray photoemission", "of": {"line": "Sn 3d", "reference": "white tin, in space group 141"}, "method": {"name": "r²SCAN without spin–orbit coupling, with a core electron taken out of one atom in a supercell of 32 atoms, and the valence electrons relaxed (ΔSCF). Our own script subtracts the reference crystal's result", "program": "VASP 6.6.1", "known_error": "In our tests on 43 lines of metals it missed the measured shifts by 0.3 eV on average, and Pd's and Pt's in intermetallics were about 0.6 too high."}, "notes": ["A positive shift is a higher binding energy than the reference's. The initial-state part is from the level's depth in the ground state, and the screening part is positive where the hole is screened less well than in the reference. Satellites, vibrations and surfaces are left out.", "The level's depth is from the crystal's own cell, and the screening part from two runs of the supercell with the same settings, with the hole and without. There the hole's atom is a species of its own, and the others may have softer PAW files.", "The reference was calculated at its measured structure."], "caution": "Some of these results are doubtful; see the notes after them.", "values": {"binding_energy_from_the_fermi_level_eV": 486.04, "binding_energy_shift_eV": 1.14, "initial_state_part_eV": 0.23, "screening_part_eV": 0.91, "counted_from": "the Fermi level", "reference_counted_from": "the Fermi level"}, "structure": {"origin_choice": 2, "cell": {"a": 3.794, "c": 4.767}, "sites": [["Sn", "2c", 0.25, 0.25, 0.2403], ["O", "2a", 0.75, 0.25, 0]], "relaxed_in": "r²SCAN+rVV10", "starting_structure": "a measured one from the Crystallography Open Database"}, "ground_state": {"method": "r²SCAN+rVV10", "program": "our DFT code", "energy_above_hull_meV_per_atom": 39, "magnetic_order": "none"}, "notes_on_the_results": {"notes": ["The crystal has too few states at the Fermi level to take the hole's electron, so the supercell is left charged, with no correction for that. The energies may be too low by 0.1 to 0.3 eV.", "The remaining notes are on the crystal's structure and ground state.", "Only estimates put some other structures of this formula higher, so one may still be lower. They rest partly on a stored DFT result in our DFT code's r²SCAN+rVV10, and partly on structures that a learned potential relaxed, and DFT didn't.", "The ground state's bands, in r²SCAN+rVV10, touch or overlap only slightly, and that functional can close a real gap."]}, "run_times": {"this_property": ["VASP, r²SCAN ground state with its core levels, 2 runs: 51 s (4 atoms, 3,042 k-points) and 51 s (2 atoms, 4,320 k-points) on 16 vCPUs (AMD EPYC).", "VASP, r²SCAN ΔSCF core-level binding energy from a ground state and a core-hole run, 3 runs (32 atoms): from 1.7 min (45 k-points) to 2.8 min (3×3×3 k-mesh) on 16 vCPUs (AMD EPYC), summing to 6.5 min.", "Together these used 2.2 vCPU-hours.", "Its runs, timed or not, include those on its reference."]}}